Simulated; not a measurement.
{"material": "amorphous Ho₀.₉Ga₀.₁O₁.₅ on GaN", "family": "amorphous insulators on GaN and silicon carbide", "design": {"channel": "GaN", "host": "Ho", "guest": "Ga", "share": 0.1, "nitrogen": 0}, "what": "one periodic stack of amorphous Ho₀.₉Ga₀.₁O₁.₅ and GaN(0001), with two interfaces", "formula": "Ga124Ho38H18N120O72", "method": "Quenched from the melt with the learned potential PET-MAD, and partly relaxed in r²SCAN (our DFT code) with the channel's inner planes held. The barriers use this stack's line-up, HSE06 edges for the channel, and dielectric-dependent PBE0 edges for the vibrating glass. The channel is two mirrored halves, whose backs are capped with hydrogen and face each other across a gap.", "check_against_measurements": {"summary": "Barriers for holes were compared with 18 photoemission values from three groups, mostly of simple oxides on GaN. A change of insulator within one group's values was 0.63 eV off, against 1.03 eV for predicting no change, but among the metal oxides alone it was hardly better than predicting no change. Barriers for electrons failed the same check (1.6 eV off, no better than no change), and oxynitrides, the interface's own dipole and the other properties are unchecked.", "properties": {"barrier for holes": {"bar": "missed, with an error in a change of 0.63 eV, where 0.5 was allowed and predicting no change gives 1.03", "least_change_taken_as_resolved": "0.65 eV"}}, "failed": {"barrier for electrons": "an error in a change of 1.63 eV, against a bar of 0.50 and 1.60 for predicting no change"}}, "known_limit": "Against 12 measured cases on GaN and SiC, ten of this method's conduction edges were within about 0.8 eV, as often high as low. MgO's was about 3 eV too low, and that of an oxide of Al and Ti 1.5 eV too high. So a change in the barrier for electrons between insulators was no better than predicting none. Where our DFT code holds a lanthanide's 4f shell in the core, it uses pslibrary's PAW files with an added f projector. That projector was set by agreement with VASP, so a repeat in VASP isn't wholly independent.", "caveats": ["The learned potential treated Ho as Y. DFT has Ho with its 4f shell in the core, so the edges leave out any 4f levels.", "By our own rule, a cell is partly crystallised if its cations' strongest Bragg peak is over half a perfect crystal's. Glassy ones have 0.15 to 0.4 of it, and some lie between.", "The hybrid's gaps of these glasses can miss those of real films by about 2 eV either way. Silica's is 9.9 eV against a measured 8.9 (Afanas'ev and Stesmans, 2000), and MgO's barriers on GaN are 2.3 eV for holes and 0.1 for electrons, against a measured 1.2 and 2.8 (Supardan and colleagues, 2019)."], "quench_ps": 13.8, "partly_crystallised": false, "strongest_bragg_peak_of_the_cations": 0.268, "barriers_ev": {"electrons": 1.392, "holes": 0.968}, "r2scan_gap_at_one_k_point_ev": 2.155, "largest_force_left_ev_angstrom": 0.039, "structure_from_learned_potential": {"lattice_angstrom": [[9.567, 5.524, 0.0], [-9.567, 5.524, 0.0], [0.0, 0.0, 47.452]], "sites_fractional": [["Ga", 0.9996, 0.505, 0.591], ["Ga", 0.1666, 0.8324, 0.5915], ["Ga", 0.9982, 0.0025, 0.5894], ["Ga", 0.1667, 0.3349, 0.5918], ["Ga", 0.3292, 0.6645, 0.5936], ["Ga", 0.3322, 0.1661, 0.5828], ["Ga", 0.5009, 0.506, 0.5951], ["Ga", 0.6667, 0.8362, 0.5934], ["Ga", 0.4997, 0.0006, 0.5931], ["Ga", 0.668, 0.3365, 0.5917], ["Ga", 0.8345, 0.6731, 0.5916], ["Ga", 0.8292, 0.1729, 0.592], ["N", 0.167, 0.6681, 0.5773], ["N", 0.3338, 0.9997, 0.5772], ["N", 0.1667, 0.169, 0.5765], ["N", 0.3353, 0.5016, 0.5786], ["N", 0.498, 0.833, 0.5794], ["N", 0.4996, 0.3373, 0.579], ["N", 0.6654, 0.6688, 0.5788], ["N", 0.8303, 0.0044, 0.5779], ["N", 0.6615, 0.1683, 0.5777], ["N", 0.8314, 0.5037, 0.5777], ["N", 0.0014, 0.8359, 0.5774], ["N", 0.9997, 0.336, 0.5782], ["Ga", 0.1671, 0.6664, 0.5367], ["Ga", 0.3337, 0.9975, 0.5358], ["Ga", 0.1648, 0.1672, 0.5352], ["Ga", 0.3343, 0.5009, 0.5376], ["Ga", 0.4997, 0.8327, 0.5378], ["Ga", 0.5026, 0.3369, 0.5364], ["Ga", 0.6664, 0.6672, 0.5375], ["Ga", 0.8316, 0.0002, 0.5369], ["Ga", 0.6659, 0.1665, 0.5369], ["Ga", 0.8336, 0.5009, 0.5368], ["Ga", 0.0001, 0.833, 0.5365], ["Ga", 0.9997, 0.3335, 0.537], ["N", 0.0, 0.5, 0.5231], ["N", 0.1667, 0.8333, 0.5231], ["N", 0.0, 0.0, 0.5231], ["N", 0.1667, 0.3333, 0.5231], ["N", 0.3333, 0.6667, 0.5231], ["N", 0.3333, 0.1667, 0.5231], ["N", 0.5, 0.5, 0.5231], ["N", 0.6667, 0.8333, 0.5231], ["N", 0.5, 0.0, 0.5231], ["N", 0.6667, 0.3333, 0.5231], ["N", 0.8333, 0.6667, 0.5231], ["N", 0.8333, 0.1667, 0.5231], ["Ga", 0.0, 0.5, 0.4818], ["Ga", 0.1667, 0.8333, 0.4818], ["Ga", 0.0, 0.0, 0.4818], ["Ga", 0.1667, 0.3333, 0.4818], ["Ga", 0.3333, 0.6667, 0.4818], ["Ga", 0.3333, 0.1667, 0.4818], ["Ga", 0.5, 0.5, 0.4818], ["Ga", 0.6667, 0.8333, 0.4818], ["Ga", 0.5, 0.0, 0.4818], ["Ga", 0.6667, 0.3333, 0.4818], ["Ga", 0.8333, 0.6667, 0.4818], ["Ga", 0.8333, 0.1667, 0.4818], ["N", 0.1667, 0.6667, 0.4683], ["N", 0.3333, 1.0, 0.4683], ["N", 0.1667, 0.1667, 0.4683], ["N", 0.3333, 0.5, 0.4683], ["N", 0.5, 0.8333, 0.4683], ["N", 0.5, 0.3333, 0.4683], ["N", 0.6667, 0.6667, 0.4683], ["N", 0.8333, 1.0, 0.4683], ["N", 0.6667, 0.1667, 0.4683], ["N", 0.8333, 0.5, 0.4683], ["N", 0.0, 0.8333, 0.4683], ["N", 1.0, 0.3333, 0.4683], ["Ga", 0.1667, 0.6667, 0.4271], ["Ga", 0.3333, 1.0, 0.4271], ["Ga", 0.1667, 0.1667, 0.4271], ["Ga", 0.3333, 0.5, 0.4271], ["Ga", 0.5, 0.8333, 0.4271], ["Ga", 0.5, 0.3333, 0.4271], ["Ga", 0.6667, 0.6667, 0.4271], ["Ga", 0.8333, 1.0, 0.4271], ["Ga", 0.6667, 0.1667, 0.4271], ["Ga", 0.8333, 0.5, 0.4271], ["Ga", 0.0, 0.8333, 0.4271], ["Ga", 1.0, 0.3333, 0.4271], ["N", 0.0, 0.5, 0.4136], ["N", 0.1667, 0.8333, 0.4136], ["N", 0.0, 0.0, 0.4136], ["N", 0.1667, 0.3333, 0.4136], ["N", 0.3333, 0.6667, 0.4136], ["N", 0.3333, 0.1667, 0.4136], ["N", 0.5, 0.5, 0.4136], ["N", 0.6667, 0.8333, 0.4136], ["N", 0.5, 0.0, 0.4136], ["N", 0.6667, 0.3333, 0.4136], ["N", 0.8333, 0.6667, 0.4136], ["N", 0.8333, 0.1667, 0.4136], ["Ga", 0.0, 0.5, 0.3724], ["Ga", 0.1667, 0.8333, 0.3724], ["Ga", 0.0, 0.0, 0.3724], ["Ga", 0.1667, 0.3333, 0.3724], ["Ga", 0.3333, 0.6667, 0.3724], ["Ga", 0.3333, 0.1667, 0.3724], ["Ga", 0.5, 0.5, 0.3724], ["Ga", 0.6667, 0.8333, 0.3724], ["Ga", 0.5, 0.0, 0.3724], ["Ga", 0.6667, 0.3333, 0.3724], ["Ga", 0.8333, 0.6667, 0.3724], ["Ga", 0.8333, 0.1667, 0.3724], ["N", 0.1667, 0.6667, 0.3589], ["N", 0.3333, 1.0, 0.3589], ["N", 0.1667, 0.1667, 0.3589], ["N", 0.3333, 0.5, 0.3589], ["N", 0.5, 0.8333, 0.3589], ["N", 0.5, 0.3333, 0.3589], ["N", 0.6667, 0.6667, 0.3589], ["N", 0.8333, 1.0, 0.3589], ["N", 0.6667, 0.1667, 0.3589], ["N", 0.8333, 0.5, 0.3589], ["N", 0.0, 0.8333, 0.3589], ["N", 1.0, 0.3333, 0.3589], ["H", 0.3333, 1.0, 0.3374], ["H", 0.1667, 0.1667, 0.3374], ["H", 0.3333, 0.5, 0.3374], ["H", 0.5, 0.8333, 0.3374], ["H", 0.6667, 0.6667, 0.3374], ["H", 0.6667, 0.1667, 0.3374], ["H", 0.8333, 0.5, 0.3374], ["H", 0.0, 0.8333, 0.3374], ["H", 1.0, 0.3333, 0.3374], ["Ga", 0.0022, 0.498, 0.0009], ["Ga", 0.1729, 0.8374, 0.9999], ["Ga", 0.9991, 0.9993, 0.9985], ["Ga", 0.1715, 0.3302, 0.9992], ["Ga", 0.3284, 0.6623, 0.0009], ["Ga", 0.3384, 0.168, 0.9983], ["Ga", 0.4982, 0.5011, 0.0001], ["Ga", 0.6667, 0.8341, 0.9993], ["Ga", 0.5097, 0.006, 0.9994], ["Ga", 0.667, 0.3364, 0.0001], ["Ga", 0.8351, 0.6678, 0.0075], ["Ga", 0.8363, 0.1671, 0.0003], ["N", 0.165, 0.6683, 0.0142], ["N", 0.3404, 0.0033, 0.013], ["N", 0.1687, 0.1617, 0.013], ["N", 0.3324, 0.498, 0.0143], ["N", 0.4994, 0.8333, 0.0128], ["N", 0.5008, 0.3353, 0.0134], ["N", 0.6676, 0.6683, 0.0138], ["N", 0.8332, 0.999, 0.0132], ["N", 0.6726, 0.1725, 0.0138], ["N", 0.8348, 0.5003, 0.014], ["N", 0.0033, 0.8351, 0.0132], ["N", 0.0038, 0.3314, 0.0136], ["Ga", 0.1667, 0.6671, 0.0549], ["Ga", 0.335, 0.0013, 0.0542], ["Ga", 0.1674, 0.1663, 0.0541], ["Ga", 0.3325, 0.4992, 0.0549], ["Ga", 0.4998, 0.8337, 0.0542], ["Ga", 0.4995, 0.333, 0.0544], ["Ga", 0.6648, 0.6669, 0.0555], ["Ga", 0.8336, 0.0, 0.0544], ["Ga", 0.6675, 0.1671, 0.0547], ["Ga", 0.8334, 0.4981, 0.0557], ["Ga", 0.0027, 0.836, 0.0552], ["Ga", 0.0009, 0.3325, 0.0546], ["N", 0.0, 0.5, 0.0682], ["N", 0.1667, 0.8333, 0.0682], ["N", 0.0, 0.0, 0.0682], ["N", 0.1667, 0.3333, 0.0682], ["N", 0.3333, 0.6667, 0.0682], ["N", 0.3333, 0.1667, 0.0682], ["N", 0.5, 0.5, 0.0682], ["N", 0.6667, 0.8333, 0.0682], ["N", 0.5, 0.0, 0.0682], ["N", 0.6667, 0.3333, 0.0682], ["N", 0.8333, 0.6667, 0.0682], ["N", 0.8333, 0.1667, 0.0682], ["Ga", 0.0, 0.5, 0.1095], ["Ga", 0.1667, 0.8333, 0.1095], ["Ga", 0.0, 0.0, 0.1095], ["Ga", 0.1667, 0.3333, 0.1095], ["Ga", 0.3333, 0.6667, 0.1095], ["Ga", 0.3333, 0.1667, 0.1095], ["Ga", 0.5, 0.5, 0.1095], ["Ga", 0.6667, 0.8333, 0.1095], ["Ga", 0.5, 0.0, 0.1095], ["Ga", 0.6667, 0.3333, 0.1095], ["Ga", 0.8333, 0.6667, 0.1095], ["Ga", 0.8333, 0.1667, 0.1095], ["N", 0.1667, 0.6667, 0.123], ["N", 0.3333, 1.0, 0.123], ["N", 0.1667, 0.1667, 0.123], ["N", 0.3333, 0.5, 0.123], ["N", 0.5, 0.8333, 0.123], ["N", 0.5, 0.3333, 0.123], ["N", 0.6667, 0.6667, 0.123], ["N", 0.8333, 1.0, 0.123], ["N", 0.6667, 0.1667, 0.123], ["N", 0.8333, 0.5, 0.123], ["N", 0.0, 0.8333, 0.123], ["N", 1.0, 0.3333, 0.123], ["Ga", 0.1667, 0.6667, 0.1642], ["Ga", 0.3333, 1.0, 0.1642], ["Ga", 0.1667, 0.1667, 0.1642], ["Ga", 0.3333, 0.5, 0.1642], ["Ga", 0.5, 0.8333, 0.1642], ["Ga", 0.5, 0.3333, 0.1642], ["Ga", 0.6667, 0.6667, 0.1642], ["Ga", 0.8333, 1.0, 0.1642], ["Ga", 0.6667, 0.1667, 0.1642], ["Ga", 0.8333, 0.5, 0.1642], ["Ga", 0.0, 0.8333, 0.1642], ["Ga", 1.0, 0.3333, 0.1642], ["N", 0.0, 0.5, 0.1777], ["N", 0.1667, 0.8333, 0.1777], ["N", 0.0, 0.0, 0.1777], ["N", 0.1667, 0.3333, 0.1777], ["N", 0.3333, 0.6667, 0.1777], ["N", 0.3333, 0.1667, 0.1777], ["N", 0.5, 0.5, 0.1777], ["N", 0.6667, 0.8333, 0.1777], ["N", 0.5, 0.0, 0.1777], ["N", 0.6667, 0.3333, 0.1777], ["N", 0.8333, 0.6667, 0.1777], ["N", 0.8333, 0.1667, 0.1777], ["Ga", 0.0, 0.5, 0.2189], ["Ga", 0.1667, 0.8333, 0.2189], ["Ga", 0.0, 0.0, 0.2189], ["Ga", 0.1667, 0.3333, 0.2189], ["Ga", 0.3333, 0.6667, 0.2189], ["Ga", 0.3333, 0.1667, 0.2189], ["Ga", 0.5, 0.5, 0.2189], ["Ga", 0.6667, 0.8333, 0.2189], ["Ga", 0.5, 0.0, 0.2189], ["Ga", 0.6667, 0.3333, 0.2189], ["Ga", 0.8333, 0.6667, 0.2189], ["Ga", 0.8333, 0.1667, 0.2189], ["N", 0.1667, 0.6667, 0.2324], ["N", 0.3333, 1.0, 0.2324], ["N", 0.1667, 0.1667, 0.2324], ["N", 0.3333, 0.5, 0.2324], ["N", 0.5, 0.8333, 0.2324], ["N", 0.5, 0.3333, 0.2324], ["N", 0.6667, 0.6667, 0.2324], ["N", 0.8333, 1.0, 0.2324], ["N", 0.6667, 0.1667, 0.2324], ["N", 0.8333, 0.5, 0.2324], ["N", 0.0, 0.8333, 0.2324], ["N", 1.0, 0.3333, 0.2324], ["H", 0.3333, 1.0, 0.2539], ["H", 0.1667, 0.1667, 0.2539], ["H", 0.3333, 0.5, 0.2539], ["H", 0.5, 0.8333, 0.2539], ["H", 0.6667, 0.6667, 0.2539], ["H", 0.6667, 0.1667, 0.2539], ["H", 0.8333, 0.5, 0.2539], ["H", 0.0, 0.8333, 0.2539], ["H", 1.0, 0.3333, 0.2539], ["Ho", 0.3722, 0.9918, 0.9334], ["Ho", 0.3961, 0.6022, 0.8064], ["O", 0.6783, 0.3507, 0.6309], ["O", 0.4974, 0.2684, 0.6829], ["Ho", 0.4769, 0.6831, 0.9369], ["O", 0.1819, 0.8426, 0.6296], ["O", 0.8787, 0.4954, 0.8117], ["O", 0.5218, 0.5644, 0.9054], ["Ho", 0.8154, 0.9752, 0.9311], ["Ho", 0.6639, 0.6767, 0.6629], ["Ho", 0.657, 0.1364, 0.8787], ["O", 0.7058, 0.8793, 0.7438], ["Ho", 0.3655, 0.5623, 0.7125], ["Ga", 0.281, 0.2652, 0.8219], ["Ho", 0.3091, 0.0579, 0.7033], ["O", 0.6515, 0.2914, 0.8462], ["O", 0.2281, 0.6349, 0.6909], ["O", 0.886, 0.25, 0.8576], ["Ho", 0.8486, 0.0309, 0.6515], ["O", 0.2565, 0.3948, 0.6852], ["O", 0.8718, 0.653, 0.7403], ["O", 0.5238, 0.178, 0.9086], ["O", 0.1729, 0.036, 0.7381], ["O", 0.325, 0.123, 0.8225], ["Ho", 0.3323, 0.7696, 0.8686], ["O", 0.8804, 0.8917, 0.8938], ["O", 0.0065, 0.1609, 0.9119], ["O", 0.4343, 0.994, 0.8603], ["O", 0.9891, 0.5138, 0.6297], ["O", 0.3536, 0.1712, 0.9589], ["Ho", 0.0223, 0.3347, 0.9366], ["O", 0.653, 0.4841, 0.7815], ["Ho", 0.3331, 0.3089, 0.6562], ["O", 0.8041, 0.175, 0.6302], ["O", 0.1893, 0.8505, 0.9612], ["O", 0.1035, 0.6801, 0.8565], ["O", 0.3001, 0.6471, 0.6315], ["O", 0.5715, 0.5395, 0.7135], ["O", 0.999, 0.4868, 0.9628], ["Ho", 0.1426, 0.014, 0.7822], ["O", 0.2063, 0.8645, 0.7921], ["Ho", 0.6, 0.922, 0.71], ["Ho", 0.9649, 0.1061, 0.8668], ["Ho", 0.3517, 0.1393, 0.8719], ["O", 0.9677, 0.6171, 0.908], ["O", 0.3486, 0.7662, 0.8202], ["O", 0.7569, 0.1001, 0.6881], ["Ho", 0.6712, 0.4867, 0.8268], ["O", 0.4443, 0.6616, 0.8599], ["O", 0.4999, 0.5167, 0.9621], ["Ho", 0.1416, 0.6653, 0.9377], ["Ho", 0.8031, 0.2639, 0.8161], ["O", 0.9262, 0.9214, 0.7741], ["O", 0.8652, 0.8839, 0.6833], ["Ho", 0.0218, 0.6229, 0.7075], ["O", 0.4887, 0.0024, 0.6317], ["O", 0.1567, 0.4842, 0.8082], ["O", 0.7876, 0.5516, 0.6798], ["Ho", 0.6817, 0.7807, 0.8665], ["Ho", 0.1111, 0.3663, 0.7677], ["Ga", 0.6376, 0.4188, 0.703], ["Ho", 0.9521, 0.9812, 0.7278], ["O", 0.635, 0.0524, 0.8047], ["O", 0.6666, 0.9494, 0.8954], ["O", 0.787, 0.6577, 0.8569], ["O", 0.1893, 0.22, 0.857], ["O", 0.8446, 0.6778, 0.6311], ["O", 0.0027, 0.0131, 0.6274], ["Ho", 0.1634, 0.1267, 0.9341], ["Ho", 0.5204, 0.3823, 0.9322], ["O", 0.1506, 0.4856, 0.8992], ["O", 0.6583, 0.8269, 0.9606], ["O", 0.5256, 0.741, 0.6866], ["O", 0.3015, 0.6372, 0.963], ["O", 0.6698, 0.3471, 0.9611], ["O", 0.709, 0.3346, 0.7262], ["Ho", 0.8789, 0.2783, 0.7186], ["O", 0.4615, 0.9893, 0.6915], ["O", 0.0092, 0.1946, 0.7326], ["O", 0.43, 0.4343, 0.8333], ["O", 0.1983, 0.9786, 0.9002], ["Ho", 0.8254, 0.4632, 0.7636], ["O", 0.5096, 0.5031, 0.6341], ["Ho", 0.0453, 0.8838, 0.6554], ["O", 0.342, 0.5384, 0.7596], ["Ho", 0.3328, 0.4477, 0.8782], ["O", 0.8123, 0.2855, 0.912], ["O", 0.9828, 0.9839, 0.9601], ["O", 0.2054, 0.0938, 0.6703], ["Ho", 0.4183, 0.9854, 0.8129], ["O", 0.6194, 0.7189, 0.7977], ["Ho", 0.626, 0.1667, 0.659], ["Ho", 0.966, 0.4659, 0.8777], ["O", 0.1533, 0.8361, 0.6894], ["O", 0.1656, 0.3001, 0.961], ["Ho", 0.9863, 0.7779, 0.8814], ["O", 0.686, 0.8405, 0.6322], ["O", 0.8312, 0.1668, 0.9605], ["O", 0.8148, 0.9552, 0.8378], ["O", 0.1684, 0.2265, 0.7922], ["Ga", 0.834, 0.5097, 0.6447], ["Ho", 0.7513, 0.9378, 0.7925], ["Ho", 0.3243, 0.8162, 0.6594], ["O", 0.1727, 0.3238, 0.6299], ["Ga", 0.6982, 0.2138, 0.9444], ["O", 0.5482, 0.0427, 0.9606], ["Ho", 0.6819, 0.656, 0.7543], ["Ho", 0.1328, 0.466, 0.657], ["O", 0.3482, 0.7939, 0.9152], ["Ho", 0.1142, 0.6554, 0.81], ["O", 0.0302, 0.4989, 0.7426], ["O", 0.9486, 0.4204, 0.684], ["O", 0.8699, 0.2754, 0.7733], ["O", 0.3389, 0.2829, 0.9045]]}, "structure_after_r2scan": {"lattice_angstrom": [[9.567, 5.524, 0.0], [-9.567, 5.524, 0.0], [0.0, 0.0, 47.452]], "sites_fractional": [["Ga", 0.0001, 0.5038, 0.5917], ["Ga", 0.1663, 0.8317, 0.5916], ["Ga", 0.9983, 0.0017, 0.5899], ["Ga", 0.1672, 0.3344, 0.5924], ["Ga", 0.3292, 0.6642, 0.5938], ["Ga", 0.3323, 0.1653, 0.5832], ["Ga", 0.5013, 0.5051, 0.5954], ["Ga", 0.667, 0.8345, 0.5936], ["Ga", 0.4996, 0.0003, 0.5932], ["Ga", 0.6683, 0.3354, 0.592], ["Ga", 0.8349, 0.6718, 0.592], ["Ga", 0.8284, 0.1709, 0.5922], ["N", 0.1667, 0.667, 0.5775], ["N", 0.3338, 0.9988, 0.5773], ["N", 0.1666, 0.1686, 0.5769], ["N", 0.3356, 0.5012, 0.579], ["N", 0.4986, 0.8326, 0.5797], ["N", 0.5002, 0.3367, 0.5792], ["N", 0.666, 0.6677, 0.579], ["N", 0.8303, 0.0031, 0.5781], ["N", 0.6616, 0.1676, 0.5778], ["N", 0.8322, 0.5029, 0.578], ["N", 0.0011, 0.8352, 0.5776], ["N", 0.9997, 0.3349, 0.5787], ["Ga", 0.167, 0.6662, 0.5369], ["Ga", 0.3337, 0.9974, 0.5359], ["Ga", 0.1647, 0.1673, 0.5356], ["Ga", 0.3343, 0.5009, 0.5378], ["Ga", 0.4998, 0.8327, 0.538], ["Ga", 0.5027, 0.3369, 0.5366], ["Ga", 0.6665, 0.6671, 0.5377], ["Ga", 0.8316, 0.0001, 0.5371], ["Ga", 0.6659, 0.1664, 0.537], ["Ga", 0.8339, 0.501, 0.537], ["Ga", 1.0, 0.8329, 0.5368], ["Ga", 0.9998, 0.3335, 0.5374], ["N", 0.0, 0.5, 0.5231], ["N", 0.1667, 0.8333, 0.5231], ["N", 0.0, 0.0, 0.5231], ["N", 0.1667, 0.3333, 0.5231], ["N", 0.3333, 0.6667, 0.5231], ["N", 0.3333, 0.1667, 0.5231], ["N", 0.5, 0.5, 0.5231], ["N", 0.6667, 0.8333, 0.5231], ["N", 0.5, 0.0, 0.5231], ["N", 0.6667, 0.3333, 0.5231], ["N", 0.8333, 0.6667, 0.5231], ["N", 0.8333, 0.1667, 0.5231], ["Ga", 0.0, 0.5, 0.4818], ["Ga", 0.1667, 0.8333, 0.4818], ["Ga", 0.0, 0.0, 0.4818], ["Ga", 0.1667, 0.3333, 0.4818], ["Ga", 0.3333, 0.6667, 0.4818], ["Ga", 0.3333, 0.1667, 0.4818], ["Ga", 0.5, 0.5, 0.4818], ["Ga", 0.6667, 0.8333, 0.4818], ["Ga", 0.5, 0.0, 0.4818], ["Ga", 0.6667, 0.3333, 0.4818], ["Ga", 0.8333, 0.6667, 0.4818], ["Ga", 0.8333, 0.1667, 0.4818], ["N", 0.1667, 0.6667, 0.4683], ["N", 0.3333, 1.0, 0.4683], ["N", 0.1667, 0.1667, 0.4683], ["N", 0.3333, 0.5, 0.4683], ["N", 0.5, 0.8333, 0.4683], ["N", 0.5, 0.3333, 0.4683], ["N", 0.6667, 0.6667, 0.4683], ["N", 0.8333, 1.0, 0.4683], ["N", 0.6667, 0.1667, 0.4683], ["N", 0.8333, 0.5, 0.4683], ["N", 0.0, 0.8333, 0.4683], ["N", 1.0, 0.3333, 0.4683], ["Ga", 0.1667, 0.6667, 0.4271], ["Ga", 0.3333, 1.0, 0.4271], ["Ga", 0.1667, 0.1667, 0.4271], ["Ga", 0.3333, 0.5, 0.4271], ["Ga", 0.5, 0.8333, 0.4271], ["Ga", 0.5, 0.3333, 0.4271], ["Ga", 0.6667, 0.6667, 0.4271], ["Ga", 0.8333, 1.0, 0.4271], ["Ga", 0.6667, 0.1667, 0.4271], ["Ga", 0.8333, 0.5, 0.4271], ["Ga", 0.0, 0.8333, 0.4271], ["Ga", 1.0, 0.3333, 0.4271], ["N", 0.0, 0.5, 0.4136], ["N", 0.1667, 0.8333, 0.4136], ["N", 0.0, 0.0, 0.4136], ["N", 0.1667, 0.3333, 0.4136], ["N", 0.3333, 0.6667, 0.4136], ["N", 0.3333, 0.1667, 0.4136], ["N", 0.5, 0.5, 0.4136], ["N", 0.6667, 0.8333, 0.4136], ["N", 0.5, 0.0, 0.4136], ["N", 0.6667, 0.3333, 0.4136], ["N", 0.8333, 0.6667, 0.4136], ["N", 0.8333, 0.1667, 0.4136], ["Ga", 0.0, 0.5, 0.3724], ["Ga", 0.1667, 0.8333, 0.3724], ["Ga", 0.0, 0.0, 0.3724], ["Ga", 0.1667, 0.3333, 0.3724], ["Ga", 0.3333, 0.6667, 0.3724], ["Ga", 0.3333, 0.1667, 0.3724], ["Ga", 0.5, 0.5, 0.3724], ["Ga", 0.6667, 0.8333, 0.3724], ["Ga", 0.5, 0.0, 0.3724], ["Ga", 0.6667, 0.3333, 0.3724], ["Ga", 0.8333, 0.6667, 0.3724], ["Ga", 0.8333, 0.1667, 0.3724], ["N", 0.1667, 0.6667, 0.3589], ["N", 0.3333, 1.0, 0.3589], ["N", 0.1667, 0.1667, 0.3589], ["N", 0.3333, 0.5, 0.3589], ["N", 0.5, 0.8333, 0.3589], ["N", 0.5, 0.3333, 0.3589], ["N", 0.6667, 0.6667, 0.3589], ["N", 0.8333, 1.0, 0.3589], ["N", 0.6667, 0.1667, 0.3589], ["N", 0.8333, 0.5, 0.3589], ["N", 0.0, 0.8333, 0.3589], ["N", 1.0, 0.3333, 0.3589], ["H", 0.3333, 1.0, 0.3374], ["H", 0.1667, 0.1667, 0.3374], ["H", 0.3333, 0.5, 0.3374], ["H", 0.5, 0.8333, 0.3374], ["H", 0.6667, 0.6667, 0.3374], ["H", 0.6667, 0.1667, 0.3374], ["H", 0.8333, 0.5, 0.3374], ["H", 0.0, 0.8333, 0.3374], ["H", 1.0, 0.3333, 0.3374], ["Ga", 0.0013, 0.4964, 0.0001], ["Ga", 0.172, 0.8354, 0.9993], ["Ga", 0.997, 0.9972, 0.9976], ["Ga", 0.1697, 0.3282, 0.9983], ["Ga", 0.3268, 0.6599, 0.0002], ["Ga", 0.3361, 0.1657, 0.9976], ["Ga", 0.4969, 0.4986, 0.9999], ["Ga", 0.6651, 0.8322, 0.9981], ["Ga", 0.5081, 0.0047, 0.9986], ["Ga", 0.6653, 0.3349, 0.9995], ["Ga", 0.8343, 0.6667, 0.0068], ["Ga", 0.835, 0.1654, 0.9996], ["N", 0.1641, 0.6664, 0.0138], ["N", 0.3393, 0.0019, 0.0125], ["N", 0.167, 0.16, 0.0125], ["N", 0.3309, 0.4958, 0.014], ["N", 0.4983, 0.832, 0.0121], ["N", 0.4991, 0.3328, 0.0131], ["N", 0.6666, 0.6671, 0.0133], ["N", 0.8314, 0.9971, 0.0127], ["N", 0.6713, 0.1709, 0.0133], ["N", 0.8338, 0.4988, 0.0135], ["N", 0.003, 0.8341, 0.0128], ["N", 0.0027, 0.3298, 0.0131], ["Ga", 0.1666, 0.6669, 0.0546], ["Ga", 0.3349, 0.0012, 0.0539], ["Ga", 0.1672, 0.1661, 0.0537], ["Ga", 0.3321, 0.4988, 0.0546], ["Ga", 0.4996, 0.8335, 0.0538], ["Ga", 0.4991, 0.3326, 0.0542], ["Ga", 0.6647, 0.6669, 0.0551], ["Ga", 0.8332, 0.9997, 0.054], ["Ga", 0.6673, 0.1669, 0.0544], ["Ga", 0.8334, 0.498, 0.0553], ["Ga", 0.0027, 0.8359, 0.0549], ["Ga", 0.0009, 0.3323, 0.0542], ["N", 0.0, 0.5, 0.0682], ["N", 0.1667, 0.8333, 0.0682], ["N", 0.0, 0.0, 0.0682], ["N", 0.1667, 0.3333, 0.0682], ["N", 0.3333, 0.6667, 0.0682], ["N", 0.3333, 0.1667, 0.0682], ["N", 0.5, 0.5, 0.0682], ["N", 0.6667, 0.8333, 0.0682], ["N", 0.5, 0.0, 0.0682], ["N", 0.6667, 0.3333, 0.0682], ["N", 0.8333, 0.6667, 0.0682], ["N", 0.8333, 0.1667, 0.0682], ["Ga", 0.0, 0.5, 0.1095], ["Ga", 0.1667, 0.8333, 0.1095], ["Ga", 0.0, 0.0, 0.1095], ["Ga", 0.1667, 0.3333, 0.1095], ["Ga", 0.3333, 0.6667, 0.1095], ["Ga", 0.3333, 0.1667, 0.1095], ["Ga", 0.5, 0.5, 0.1095], ["Ga", 0.6667, 0.8333, 0.1095], ["Ga", 0.5, 0.0, 0.1095], ["Ga", 0.6667, 0.3333, 0.1095], ["Ga", 0.8333, 0.6667, 0.1095], ["Ga", 0.8333, 0.1667, 0.1095], ["N", 0.1667, 0.6667, 0.123], ["N", 0.3333, 1.0, 0.123], ["N", 0.1667, 0.1667, 0.123], ["N", 0.3333, 0.5, 0.123], ["N", 0.5, 0.8333, 0.123], ["N", 0.5, 0.3333, 0.123], ["N", 0.6667, 0.6667, 0.123], ["N", 0.8333, 1.0, 0.123], ["N", 0.6667, 0.1667, 0.123], ["N", 0.8333, 0.5, 0.123], ["N", 0.0, 0.8333, 0.123], ["N", 1.0, 0.3333, 0.123], ["Ga", 0.1667, 0.6667, 0.1642], ["Ga", 0.3333, 1.0, 0.1642], ["Ga", 0.1667, 0.1667, 0.1642], ["Ga", 0.3333, 0.5, 0.1642], ["Ga", 0.5, 0.8333, 0.1642], ["Ga", 0.5, 0.3333, 0.1642], ["Ga", 0.6667, 0.6667, 0.1642], ["Ga", 0.8333, 1.0, 0.1642], ["Ga", 0.6667, 0.1667, 0.1642], ["Ga", 0.8333, 0.5, 0.1642], ["Ga", 0.0, 0.8333, 0.1642], ["Ga", 1.0, 0.3333, 0.1642], ["N", 0.0, 0.5, 0.1777], ["N", 0.1667, 0.8333, 0.1777], ["N", 0.0, 0.0, 0.1777], ["N", 0.1667, 0.3333, 0.1777], ["N", 0.3333, 0.6667, 0.1777], ["N", 0.3333, 0.1667, 0.1777], ["N", 0.5, 0.5, 0.1777], ["N", 0.6667, 0.8333, 0.1777], ["N", 0.5, 0.0, 0.1777], ["N", 0.6667, 0.3333, 0.1777], ["N", 0.8333, 0.6667, 0.1777], ["N", 0.8333, 0.1667, 0.1777], ["Ga", 0.0, 0.5, 0.2189], ["Ga", 0.1667, 0.8333, 0.2189], ["Ga", 0.0, 0.0, 0.2189], ["Ga", 0.1667, 0.3333, 0.2189], ["Ga", 0.3333, 0.6667, 0.2189], ["Ga", 0.3333, 0.1667, 0.2189], ["Ga", 0.5, 0.5, 0.2189], ["Ga", 0.6667, 0.8333, 0.2189], ["Ga", 0.5, 0.0, 0.2189], ["Ga", 0.6667, 0.3333, 0.2189], ["Ga", 0.8333, 0.6667, 0.2189], ["Ga", 0.8333, 0.1667, 0.2189], ["N", 0.1667, 0.6667, 0.2324], ["N", 0.3333, 1.0, 0.2324], ["N", 0.1667, 0.1667, 0.2324], ["N", 0.3333, 0.5, 0.2324], ["N", 0.5, 0.8333, 0.2324], ["N", 0.5, 0.3333, 0.2324], ["N", 0.6667, 0.6667, 0.2324], ["N", 0.8333, 1.0, 0.2324], ["N", 0.6667, 0.1667, 0.2324], ["N", 0.8333, 0.5, 0.2324], ["N", 0.0, 0.8333, 0.2324], ["N", 1.0, 0.3333, 0.2324], ["H", 0.3333, 1.0, 0.2539], ["H", 0.1667, 0.1667, 0.2539], ["H", 0.3333, 0.5, 0.2539], ["H", 0.5, 0.8333, 0.2539], ["H", 0.6667, 0.6667, 0.2539], ["H", 0.6667, 0.1667, 0.2539], ["H", 0.8333, 0.5, 0.2539], ["H", 0.0, 0.8333, 0.2539], ["H", 1.0, 0.3333, 0.2539], ["Ho", 0.3669, 0.9856, 0.9323], ["Ho", 0.394, 0.5965, 0.8059], ["O", 0.6798, 0.3464, 0.6311], ["O", 0.4961, 0.2677, 0.6837], ["Ho", 0.4719, 0.6691, 0.9369], ["O", 0.1791, 0.8412, 0.6296], ["O", 0.8752, 0.4861, 0.8125], ["O", 0.5094, 0.5469, 0.9057], ["Ho", 0.8106, 0.9695, 0.9296], ["Ho", 0.6662, 0.6737, 0.6633], ["Ho", 0.6518, 0.1368, 0.878], ["O", 0.708, 0.8851, 0.743], ["Ho", 0.3727, 0.5637, 0.7136], ["Ga", 0.2706, 0.2544, 0.8214], ["Ho", 0.306, 0.0538, 0.7029], ["O", 0.6408, 0.2817, 0.8445], ["O", 0.2357, 0.6367, 0.6916], ["O", 0.8783, 0.2468, 0.8573], ["Ho", 0.8451, 0.0248, 0.6517], ["O", 0.2674, 0.4001, 0.6856], ["O", 0.8803, 0.6462, 0.7402], ["O", 0.5152, 0.1734, 0.9075], ["O", 0.1635, 0.0253, 0.7372], ["O", 0.3117, 0.1097, 0.8234], ["Ho", 0.3306, 0.7628, 0.8681], ["O", 0.875, 0.8848, 0.8928], ["O", 0.9993, 0.1542, 0.9116], ["O", 0.4283, 0.9863, 0.8603], ["O", 0.9904, 0.5092, 0.6305], ["O", 0.3459, 0.1653, 0.9581], ["Ho", 0.0171, 0.329, 0.9357], ["O", 0.6632, 0.4912, 0.7816], ["Ho", 0.3365, 0.3092, 0.6567], ["O", 0.7974, 0.1652, 0.6303], ["O", 0.1892, 0.8444, 0.9606], ["O", 0.1017, 0.6736, 0.8562], ["O", 0.3, 0.6489, 0.6319], ["O", 0.5786, 0.5424, 0.7159], ["O", 0.9984, 0.4834, 0.962], ["Ho", 0.1306, 0.9991, 0.781], ["O", 0.199, 0.8551, 0.7923], ["Ho", 0.598, 0.9204, 0.7095], ["Ho", 0.9564, 0.1043, 0.8665], ["Ho", 0.3422, 0.1305, 0.8717], ["O", 0.9688, 0.6139, 0.9072], ["O", 0.344, 0.7588, 0.8203], ["O", 0.7556, 0.098, 0.688], ["Ho", 0.6709, 0.4812, 0.8265], ["O", 0.4464, 0.6584, 0.8599], ["O", 0.4948, 0.5091, 0.9618], ["Ho", 0.1417, 0.6609, 0.9369], ["Ho", 0.7939, 0.2547, 0.8159], ["O", 0.9138, 0.902, 0.7721], ["O", 0.8672, 0.8824, 0.6833], ["Ho", 0.0284, 0.6209, 0.7085], ["O", 0.4857, 0.0023, 0.6319], ["O", 0.1559, 0.4769, 0.8088], ["O", 0.784, 0.5468, 0.68], ["Ho", 0.6855, 0.7845, 0.8637], ["Ho", 0.1075, 0.3602, 0.7681], ["Ga", 0.6373, 0.4176, 0.7042], ["Ho", 0.9483, 0.9828, 0.7269], ["O", 0.6252, 0.0461, 0.8036], ["O", 0.6775, 0.9585, 0.8922], ["O", 0.7859, 0.6566, 0.8555], ["O", 0.1795, 0.2155, 0.8565], ["O", 0.8464, 0.6756, 0.6315], ["O", 0.0003, 0.0102, 0.6278], ["Ho", 0.1565, 0.12, 0.9331], ["Ho", 0.5079, 0.3698, 0.9317], ["O", 0.1466, 0.4779, 0.8985], ["O", 0.653, 0.8215, 0.9593], ["O", 0.5329, 0.7387, 0.6873], ["O", 0.2982, 0.6304, 0.9624], ["O", 0.6636, 0.3431, 0.9605], ["O", 0.7113, 0.3337, 0.7269], ["Ho", 0.8778, 0.277, 0.7186], ["O", 0.4606, 0.9885, 0.691], ["O", 0.0076, 0.1942, 0.7324], ["O", 0.4226, 0.4259, 0.8322], ["O", 0.1914, 0.9711, 0.8998], ["Ho", 0.8282, 0.4585, 0.7639], ["O", 0.5117, 0.5016, 0.6344], ["Ho", 0.0444, 0.8819, 0.6558], ["O", 0.3321, 0.5333, 0.7601], ["Ho", 0.3301, 0.4418, 0.8771], ["O", 0.8064, 0.282, 0.9114], ["O", 0.9766, 0.9782, 0.9593], ["O", 0.2091, 0.0916, 0.6693], ["Ho", 0.4096, 0.9769, 0.8134], ["O", 0.6161, 0.7213, 0.7965], ["Ho", 0.6249, 0.1633, 0.6592], ["Ho", 0.9667, 0.4631, 0.8772], ["O", 0.1558, 0.834, 0.6887], ["O", 0.1586, 0.2936, 0.9602], ["Ho", 0.9819, 0.7714, 0.8808], ["O", 0.6875, 0.8358, 0.6324], ["O", 0.8276, 0.1628, 0.9597], ["O", 0.8173, 0.9569, 0.8357], ["O", 0.1615, 0.2124, 0.7908], ["Ga", 0.8349, 0.5067, 0.6453], ["Ho", 0.7458, 0.9371, 0.7908], ["Ho", 0.3207, 0.8176, 0.6594], ["O", 0.1774, 0.326, 0.6306], ["Ga", 0.6954, 0.2114, 0.944], ["O", 0.5425, 0.0411, 0.9597], ["Ho", 0.703, 0.6666, 0.755], ["Ho", 0.1416, 0.4704, 0.6579], ["O", 0.3464, 0.7898, 0.9146], ["Ho", 0.1121, 0.6467, 0.8104], ["O", 0.0298, 0.4914, 0.7429], ["O", 0.9554, 0.4222, 0.6848], ["O", 0.8682, 0.2704, 0.7737], ["O", 0.3277, 0.2724, 0.9037]]}, "definitions": "The barrier for holes is the channel's valence edge less the insulator's, and that for electrons is the insulator's conduction edge less the channel's. By our own rule, the glass's valence edge passes over one filled level for every 20 anions, which in oxides usually puts it 0.2 to 0.7 eV under the highest, and with nitrogen can put it further. Its conduction edge passes over up to as many empty levels that are spread over fewer than ten atoms.", "run_times": ["r²SCAN and HSE06 on the channel's crystal in our DFT code (4 atoms): 11 s on 16 vCPUs (Intel Xeon).", "melt, quench and vibrations of the glass with PET-MAD, 6 runs (100 atoms): 1,534 to 1,810 s each on 4 vCPUs (AMD EPYC).", "r²SCAN relaxation of the glass in our DFT code, 6 runs (100 atoms): 187 to 495 s each on 16 vCPUs (AMD EPYC, Intel Xeon).", "levels of the glass in our DFT code, once with HSE06 and twice with dielectric-dependent PBE0, 6 runs (100 atoms): 275 to 605 s each on 16 vCPUs (AMD EPYC, Intel Xeon).", "melt and quench of the insulator on the channel with PET-MAD, 10 runs (282 atoms): 1,036 to 2,032 s each on 16 vCPUs (AMD EPYC, Intel Xeon).", "r²SCAN relaxation of the stack in our DFT code, 10 runs (372 atoms): 515 to 974 s each on 16 vCPUs (Intel Xeon)."]}